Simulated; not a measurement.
{"formula": "MnH3C7O3", "space_group": "P-1", "property": "band gap", "method": {"name": "HSE06, without phonons or spin–orbit coupling, but for the values that name the coupling", "program": "dft", "known_error": ""}, "notes": ["Coordinates of k are in the reciprocal axes of the conventional cell."], "structure": {"cell": {"a": 6.597, "b": 6.837, "c": 8.13, "alpha": 74.3, "beta": 77.5, "gamma": 65.68}, "sites": [["Mn", "2i", 0.1694, 0.3657, 0.2203], ["H", "2i", 0.031, 0.0679, 0.1257], ["H", "2i", 0.2335, 0.7044, 0.637], ["H", "2i", 0.2655, 0.2878, 0.7358], ["C", "2i", 0.0114, 0.7605, 0.8817], ["C", "2i", 0.0492, 0.3919, 0.9766], ["C", "2i", 0.1552, 0.6368, 0.7567], ["C", "2i", 0.1692, 0.4163, 0.8063], ["C", "2i", 0.2116, 0.1896, 0.4228], ["C", "2i", 0.2458, 0.5574, 0.2784], ["C", "2i", 0.4442, 0.2121, 0.1338], ["O", "2i", 0.2375, 0.0705, 0.5549], ["O", "2i", 0.2918, 0.6802, 0.3214], ["O", "2i", 0.3823, 0.8887, 0.9281]], "relaxed_in": "r²SCAN+rVV10", "starting_structure": "a measured one from the Crystallography Open Database"}, "values": {"band_gap_eV": 3.87, "gap_type": "direct", "valence_top_at": "zone-boundary point k = (0, 0.5, 0.5)", "conduction_bottom_at": "zone-boundary point k = (0, 0.5, 0.5)", "least_direct_gap_eV": 3.87, "band_gap_with_spin_orbit_eV": 3.86}, "ground_state": {"method": "r²SCAN+rVV10", "program": "dft", "energy_above_hull_meV_per_atom": 383, "band_gap_eV": 2.72, "magnetic_order": "none"}, "notes_on_the_results": {"notes": ["The gap with spin–orbit coupling is HSE06's, less the 0.01 eV that the coupling takes from the gap in r²SCAN on this structure.", "The remaining notes are on the crystal's structure and ground state.", "Its volume ends 6% smaller than in the measured structure from which it began. The calculation leaves out thermal and zero-point expansion."]}, "run_times": {"this_property": ["HSE06 single point with band energies (28 atoms, 32 k-points, bands at 1 k-point): 23 s on 16 vCPUs (Intel Xeon).", "r²SCAN single point (28 atoms, 32 k-points): 13 s on 4 vCPUs (AMD EPYC).", "r²SCAN single point (28 atoms, 120 k-points): 12 s on 16 vCPUs (Intel Xeon).", "r²SCAN single point with band energies, 3 runs (28 atoms, 32 k-points): from 7 s (bands at 15 k-points) to 12 s (bands at 130 k-points) on 16 vCPUs (AMD EPYC), summing to 28 s.", "r²SCAN+SOC single point with band energies (28 atoms, 32 k-points, with a search for the band edges over many further k-points): 23 s on 16 vCPUs (AMD EPYC).", "Together these used 24 vCPU-minutes.", "Of these, the runs added for a study of the band edges with spin–orbit coupling (methods run: r²SCAN, r²SCAN+SOC) used 18 vCPU-minutes.", "A calculation may also rest on runs that weren't added for it."]}}